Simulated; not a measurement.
{"formula": "Fe2Co5Ni", "space_group": "I4/mmm", "property": "electric field gradients and quadrupole couplings", "method": {"name": "r²SCAN", "program": "our DFT code", "known_error": "In our tests on 74 crystals, none a known magnet or with a U, 83 quadrupole couplings lay typically 10% from the measured ones, but small ones can be far off, and in four salts with nearly degenerate d orbitals Fe's Mössbauer splittings were mostly 1.6 to 3 times too large."}, "notes": ["The gradients are for atoms at rest. Vzz is the tensor's principal value of largest size. A coupling is the size of eQVzz/h, for the isotope's tabulated quadrupole moment Q (Stone, IAEA, INDC(NDS)-0833, 2021). A site's number counts its element's sites in the structure's order.", "The gradient at Ni is less sure than the known error says. In our repeats of gradients over 0.3 × 10²¹ V/m² that passed our other checks, our DFT code's and VASP's sizes differed by over a quarter at 17 of 48 sites of Ni and 12 of 44 of Ir, against 4% of all others.", "The gradients are those of the magnetic state, whose order, uneven filling of the orbitals or slight distortion can give a site a gradient or an asymmetry that the structure's symmetry forbids. Where it makes a site's atoms differ, the largest is given. An NQR line leaves out the hyperfine field of that order, which would split it.", "The remaining notes are on the crystal's structure and ground state.", "r²SCAN puts the magnetic metals Cr, Fe and Co too low in energy beside many of their compounds, so one that has been made can seem unstable, most of all where that element is among its competing phases.", "r²SCAN can give a metal moments that are too large, or that the real one lacks, and can choose the wrong order."], "caution": "Some of these results are doubtful; see the notes after them.", "structure": {"cell": {"a": 4.98, "c": 7.103}, "sites": [["Fe", "4c", 0, 0.5, 0], ["Co", "2a", 0, 0, 0], ["Co", "8f", 0.25, 0.25, 0.25], ["Ni", "2b", 0, 0, 0.5]], "relaxed_in": "r²SCAN", "starting_structure": "a calculated one from the Alexandria database"}, "values": {"sites": {"Fe": {"Vzz_1e21_V_per_m2": 1.38, "asymmetry": 0.21}, "Co1": {"Vzz_1e21_V_per_m2": 3.16, "asymmetry": 0.0, "Vzz_axis": "along c", "isotope": "59Co", "quadrupole_coupling_size_MHz": 32.1, "highest_NQR_line_MHz": 6.89}, "Co2": {"Vzz_1e21_V_per_m2": 2.94, "asymmetry": 0.07, "Vzz_axis": "at 47° to its shortest bond (to Co)", "isotope": "59Co", "quadrupole_coupling_size_MHz": 29.8, "highest_NQR_line_MHz": 6.39}, "Ni": {"Vzz_1e21_V_per_m2": -0.75, "asymmetry": 0.0, "isotope": "61Ni", "quadrupole_coupling_size_MHz": 2.94, "highest_NQR_line_MHz": 1.47}}}, "ground_state": {"method": "r²SCAN", "program": "our DFT code", "energy_above_hull_meV_per_atom": 87, "magnetic_order": "ferromagnetic"}, "notes_on_the_results": {"notes": ["By Löwdin's projections, Co1's d orbitals hold 7.78 electrons, and dxy + dx²−y² − (dxz + dyz)/2 − dz² is +0.12, with z along the axis of Vzz; Co2's d orbitals hold 7.77 electrons, and dxy + dx²−y² − (dxz + dyz)/2 − dz² is +0.10, with z along the axis of Vzz. These counts move charge from anions to cations, so they compare only between sites with like neighbours, and to about 0.03 electron. A positive imbalance makes Vzz more positive, but uneven p orbitals, which aren't counted, often outweigh it.", "At Fe and Ni, a coarser mesh of k-points may change the gradient by up to a quarter, or by 0.04 × 10²¹ V/m² where it is small."]}, "run_times": {"this_property": ["Our DFT code, r²SCAN single point with electric field gradients, 2 runs (8 atoms, spin-polarised): 47 s (13×13×13 k-mesh) and 78 s (17×17×17 k-mesh) on 16 vCPUs (AMD EPYC).", "Our DFT code, r²SCAN single point (8 atoms, 10×10×10 k-mesh, spin-polarised): 91 s on 4 vCPUs (AMD EPYC).", "Together these used 39 vCPU-minutes."]}}